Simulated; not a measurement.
{"formula": "Ta7S12", "space_group": "C2/m", "property": "electric field gradients and quadrupole couplings", "method": {"name": "r²SCAN+rVV10", "program": "dft", "known_error": "In our tests on 74 crystals, none a known magnet or with a U, 83 quadrupole couplings lay typically 10% from the measured ones, but small ones can be far off, and in four salts with nearly degenerate d orbitals Fe's Mössbauer splittings were mostly 1.6 to 3 times too large."}, "notes": ["The gradients are for atoms at rest. Vzz is the tensor's principal value of largest size. A coupling is the size of eQVzz/h, for the isotope's tabulated quadrupole moment Q (Stone, IAEA, INDC(NDS)-0833, 2021). A site's number counts its element's sites in the structure's order.", "Spin–orbit coupling is left out, which can move the gradients at and beside Ta. In our tests it moved some heavy elements' by next to nothing, and Bi's in Bi₂Se₃ by over half.", "The gradients are those of the magnetic state, whose order, uneven filling of the orbitals or slight distortion can give a site a gradient or an asymmetry that the structure's symmetry forbids. Where it makes a site's atoms differ, the largest is given. An NQR line leaves out the hyperfine field of that order, which would split it.", "The remaining notes are on the crystal's structure and ground state.", "The magnetic orders were compared without spin–orbit coupling, which is strong on Ta, and can change which is lowest.", "r²SCAN+rVV10 can give a metal moments that are too large, or that the real one lacks, and can choose the wrong order."], "caution": "Some of these results are doubtful; see the notes after them.", "structure": {"cell": {"a": 5.731, "b": 9.923, "c": 12.541, "beta": 98.79}, "sites": [["Ta", "2a", 0, 0, 0], ["Ta", "4i", 0.0849, 0, 0.254], ["Ta", "8j", 0.0842, 0.3333, 0.252], ["S", "4i", 0.2085, 0, 0.6225], ["S", "4i", 0.2928, 0, 0.8767], ["S", "8j", 0.2082, 0.167, 0.1233], ["S", "8j", 0.2063, 0.3326, 0.6226]], "relaxed_in": "r²SCAN+rVV10", "starting_structure": "a calculated one from the Materials Project"}, "values": {"sites": {"Ta1": {"Vzz_1e21_V_per_m2": -18.0, "asymmetry": 0.01, "isotope": "181Ta", "quadrupole_coupling_size_MHz": 1383, "highest_NQR_line_MHz": 296}, "Ta2": {"Vzz_1e21_V_per_m2": -11.3, "asymmetry": 0.0, "isotope": "181Ta", "quadrupole_coupling_size_MHz": 869, "highest_NQR_line_MHz": 186}, "Ta3": {"Vzz_1e21_V_per_m2": -7.77, "asymmetry": 0.01, "isotope": "181Ta", "quadrupole_coupling_size_MHz": 595, "highest_NQR_line_MHz": 128}, "S1": {"Vzz_1e21_V_per_m2": -3.07, "asymmetry": 0.28, "Vzz_axis": "at 47° to its shortest bond (to Ta)", "isotope": "33S", "quadrupole_coupling_size_MHz": 5.14, "highest_NQR_line_MHz": 2.61}, "S2": {"Vzz_1e21_V_per_m2": 1.78, "asymmetry": 0.69, "Vzz_axis": "at 20° to its shortest bond (to Ta)", "isotope": "33S", "quadrupole_coupling_size_MHz": 2.99, "highest_NQR_line_MHz": 1.61}, "S3": {"Vzz_1e21_V_per_m2": 1.77, "asymmetry": 0.68, "Vzz_axis": "at 20° to its shortest bond (to Ta)", "isotope": "33S", "quadrupole_coupling_size_MHz": 2.97, "highest_NQR_line_MHz": 1.59}, "S4": {"Vzz_1e21_V_per_m2": -3.12, "asymmetry": 0.28, "Vzz_axis": "at 47° to its shortest bond (to Ta)", "isotope": "33S", "quadrupole_coupling_size_MHz": 5.24, "highest_NQR_line_MHz": 2.66}}}, "ground_state": {"method": "r²SCAN+rVV10", "program": "dft", "energy_above_hull_meV_per_atom": 17, "magnetic_order": "antiferromagnetic", "kind_of_order_is_decided_in_this_method": false}, "notes_on_the_results": {"notes": ["By Löwdin's projections, S1's p orbital along the axis of Vzz holds 1.55 electrons, and the two across it 1.43 each on average; S2's p orbital along the axis of Vzz holds 1.47 electrons, and the two across it 1.52 each on average; S4's p orbital along the axis of Vzz holds 1.55 electrons, and the two across it 1.43 each on average. These counts move charge from anions to cations, so they compare only between sites with like neighbours, and to about 0.03 electron. In our tests an imbalance of under 0.2 electron followed the gradient poorly.", "At Ta1, Ta2 and Ta3, a coarser mesh of k-points may change the gradient by up to a quarter, or by 0.04 × 10²¹ V/m² where it is small.", "The remaining notes are on the crystal's structure and ground state.", "The magnetic order is undecided, since the lowest states are too close to rank with confidence."]}, "run_times": {"this_property": ["r²SCAN+rVV10 single point with electric field gradients, 2 runs (38 atoms, spin-polarised): 1.8 min (96 k-points) and 2.0 min (162 k-points) on 16 vCPUs (AMD EPYC).", "r²SCAN+rVV10 single point (38 atoms, 160 k-points, spin-polarised): 3.8 min on 16 vCPUs (AMD EPYC).", "Together these used 2.0 vCPU-hours."]}}